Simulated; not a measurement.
{"formula": "USi2", "space_group": "I4_1/amd", "property": "relaxed structure and ground state", "method": {"name": "rVV10", "program": "VASP 6.6.1", "in_general": "The crystal is relaxed with density functional theory in VASP, a plane-wave PAW code, using rVV10, a nonlocal van der Waals functional, with spin. DFT starts from a learned potential's guess (PET-MAD or PET-OMat) where that lies near the starting structure, and from the starting structure too where the guess goes far. A few collinear magnetic orders are tried wherever a moment survives, and the relaxation keeps the starting symmetry unless such an order lowers it. All this is at 0 K, for perfectly ordered crystals, without zero-point energy, spin–orbit coupling or a Hubbard U. VASP gives the energies, forces and stresses, and our own optimiser moves the atoms and the cell, with the stress corrected for the finite cutoff.", "caveats": ["The moments on uranium are the spins alone, without the orbital moment, which opposes the spin and is usually as large or larger. The real moments on uranium, and their order, may be quite different, and in many such metals they vanish.", "Spin–orbit coupling, which is left out, splits the 5f bands of uranium, and DFT can miss strong correlation in them, so the real states at the Fermi level may be quite different.", "A partly filled f shell can have several states, which VASP didn't search, so this one may not be the lowest. We haven't tested this functional against measurements on such crystals.", "Real samples usually lack some of their Si. This is the ideal structure, with none missing."]}, "notes": ["The moments on uranium are the spins alone, without the orbital moment, which opposes the spin and is usually as large or larger. The real moments on uranium, and their order, may be quite different, and in many such metals they vanish.", "Uranium has no stable isotope, so this crystal is radioactive.", "A partly filled f shell can have several states, which VASP didn't search, so this one may not be the lowest. We haven't tested this functional against measurements on such crystals."], "caution": "Some of these results are doubtful; see the notes after them.", "values": {"volume_Å3_per_atom": 18.38, "density_g_per_cm3": 8.86, "formation_energy_eV_per_atom": -0.321, "band_gap_eV": 0.0, "magnetic_order": "antiferromagnetic", "net_spin_moment_μB_per_formula_unit": 0.0, "largest_atomic_spin_moment_μB": 1.71}, "structure": {"origin_choice": 2, "cell": {"a": 3.932, "c": 14.267}, "sites": [["U", "4a", 0, 0.75, 0.125], ["Si", "8e", 0, 0.25, 0.2929]], "relaxed_in": "rVV10", "starting_structure": "a calculated one from the Materials Project", "before_relaxation": {"left_out_as_compressed": true, "compared_with": "the relaxed cell, which is over 3% larger"}}, "notes_on_the_results": {"notes": ["Relaxed USi₂: space group I4_1/amd, 6 atoms in the primitive cell, 18.38 Å³ per atom, 8.86 g/cm³", "Neighbours: U has 12 Si (8 at 3.02 and 4 at 3.10 Å). Si has 3 Si (2 at 2.32 and 1 at 2.34 Å) and 6 U (4 at 3.02 and 2 at 3.10 Å). The shortest U–U distance is 3.93 Å.", "Formation energy: −0.321 eV per atom, from α-U (space group Cmcm) and Si (space group Fd-3m).", "Magnetism: antiferromagnetic, with no net moment. Spins are parallel out to 3.93 Å, and opposed in all of the U–U pairs at 4.07 Å and in none at 5.56 Å. The spins form alternating (001) layers, 3.6 Å apart. The moments within atomic spheres, whose radii are about 0.4 of each atom's shortest bond and so grow with it, are U ±1.71 μB.", "This is the lowest state found from seven collinear starts. On the structure relaxed from parallel spins, rougher runs with fewer k-points give the states these energies in meV per U, by the share of U–U pairs that are opposed: this order (none at 3.93 Å and all at 4.09 Å), −77; all at 3.93 Å and half at 4.09 Å, −61; half at 3.93 Å and 3/4 at 4.09 Å, −51; none at 3.93 Å and half at 4.09 Å, −30; parallel, 0. With each relaxed and with the full k-points, this state lies 81 meV per U below parallel spins. The list leaves out further states, from −28 up.", "The fillings of the 5f orbitals in these states weren't compared, so some of the difference between them may not be a coupling of the spins. A test from parallel spins can end in the filling that they have here, and so can't rule that out.", "Band gap (rVV10): none, so it is a metal. The density of states at the Fermi level, averaged over about 0.1 eV, is 1.19 per eV per atom. Spin–orbit coupling, which is left out, splits the 5f bands of uranium, and DFT can miss strong correlation in them, so the real states at the Fermi level may be quite different."]}, "run_times": {"this_calculation": ["VASP, rVV10 single point, 12 runs: from 24 s (6 atoms, 243 k-points, light settings) to 3.3 min (12 atoms, 144 k-points, spin-polarised, light settings) on 16 vCPUs, summing to 20 min.", "The learned potential PET-OMat, finite-difference Hessian to precondition DFT's relaxation, 4 runs: from 9 s (6 atoms) to 13 s (12 atoms) on 4 vCPUs (AMD EPYC), summing to 46 s.", "VASP, rVV10 relaxation, 4 runs (spin-polarised): from 3.1 min (6 atoms, 243 k-points, 4 steps) to 14 min (12 atoms, 120 k-points, 4 steps) on 16 vCPUs, summing to 33 min.", "VASP, rVV10 single point with band energies (6 atoms, 400 k-points, bands at 127 k-points, spin-polarised): 82 s on 16 vCPUs (Intel Xeon).", "Together these used 15 vCPU-hours."]}}